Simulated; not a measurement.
{"formula": "LaPdAl2", "space_group": "Cmcm", "property": "optical response and colour of a metal", "method": {"name": "r²SCAN", "program": "dft", "known_error": "In our tests on 21 metals, its reflectance near 633 nm missed the measured one by 4 percentage points in the median, but by 19 to 28 in copper, TiN and AuAl₂, and in an earlier test by 38 in VN."}, "notes": ["The spectrum is that of independent particles, without local fields or spin–orbit coupling. The free electrons' damping isn't calculated, but taken as 0.1 eV. The transitions between bands are smeared by 0.1 eV, and their lifetimes, which would smooth peaks and dips, are left out.", "A reflectance is a flat surface's at normal incidence, and the colour is that of its mirror reflection in daylight. They and ε are means over polarisations. The film is free-standing and has that mean ε, and the sunlight is AM1.5G. The sphere is far smaller than the wavelength, and a value for a range is a mean over photon energy.", "r²SCAN misplaces the f levels of La, so the transitions from or to them are unreliable.", "The lowest plasmon is taken as the first energy at which ε₁ rises through zero with an ε₂ under 2, or under 5 if that zero is sharp. The strongest peak of energy loss can lie far higher. Over 8 eV ε₁ often grazes zero, so the plasmon can be many eV wide, and another zero could have counted. Its energy hasn't been tested against measurement."], "structure": {"cell": {"a": 4.255, "b": 11.4, "c": 7.091}, "sites": [["La", "4c", 0, 0.0551, 0.25], ["Pd", "4c", 0, 0.7832, 0.25], ["Al", "8f", 0, 0.3299, 0.0579]], "relaxed_in": "r²SCAN", "starting_structure": "a calculated one from the Alexandria database"}, "values": {"unscreened_plasma_energy_of_free_electrons_eV": 3.74, "least_unscreened_plasma_energy_over_polarisations_eV": 3.3, "polarisation_of_plasmon_and_onset": "along a", "lowest_plasmon_eV": 12.98, "interband_onset_eV": null, "reflectance_percent": {"450 nm": 52, "550 nm": 58, "633 nm": 58, "650 nm": 58}, "permittivity_at_633_nm": {"ε1": -3.9, "ε2": 21}, "interband_ε2": {"0.5 eV": 41, "0.75 eV": 30, "1 eV": 35, "1.25 eV": 31, "1.5 eV": 24, "2 eV": 21, "3 eV": 9.7, "5 eV": 8.3}, "plasmonic_quality_−ε1/ε2_at_633_nm": 0.18, "colour_CIELAB": {"L*": 80, "a*": 0, "b*": 5, "C*": 5}, "sunlight_absorbed_by_an_opaque_piece_percent": 42, "daylight_through_a_10_nm_film_percent": 26, "width_of_hyperbolic_range_eV": 0.0, "absorption_of_a_small_sphere_in_water_um2_per_um3": {"400 to 700 nm": 21, "700 to 1350 nm": 5.2}, "mean_interband_ε2_from_800_to_2500_nm": 31}, "ground_state": {"method": "r²SCAN", "program": "dft", "energy_above_hull_meV_per_atom": 5, "magnetic_order": "none"}, "notes_on_the_results": {"notes": ["The free electrons' plasma energy is 3.74 eV (4.3 along a, 3.6 along b and 3.3 along c). The plasmon is given for light polarised along a, where the crystal conducts best. That polarisation's ε₁ first rises through zero at 0.87 eV, but with an ε₂ of 28 that is too damped to count as a plasmon. The lowest zero that is sharp, or has little loss, is the plasmon at 12.98 eV.", "Up to 8 eV, the mean ε₂ of the transitions between bands has a local peak of 8.7 at 4.4 eV. For light polarised along a, the ε₂ of the transitions between bands is already over 1 at 0.3 eV, the lowest energy that is looked at, so no onset is given. A clear window, in which it stays under 1 just above the plasmon, is looked for only where the plasmon lies under 5 eV.", "At 633 nm, depending on the polarisation, it reflects 58% along a, 62% along b and 55% along c, a contrast of 7 points.", "Between 0.5 and 5 eV, a small sphere of it in water absorbs with its most prominent peak at 3.40 eV, where its cross-section for each volume is 49 μm² per μm³ and ε is −0.75 + 5.1i for the polarisation that absorbs most. By 5 eV that cross-section has risen further, to 60. The sphere's plasmon needs ε₁ near −3.5 and a small ε₂.", "From 4.17 eV to 5.61 eV, ε₁ is negative for one polarisation and positive for another, and that is the widest of several such stretches. But to count as hyperbolic it has to be larger in size than ε₂ in both, and no such range is 0.05 eV wide. Within that stretch it comes nearest at 4.76 eV, where ε is 1.3 + 10i along a, 1.9 + 6.9i along b and −3.5 + 7.2i along c."]}, "run_times": {"this_property": ["r²SCAN single point with independent-particle optics (8 atoms, 320 k-points, 84 empty bands, k·p interpolation between the k-points): 32 min on 4 vCPUs (AMD EPYC)."]}}